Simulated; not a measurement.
{"formula": "Ce3CoAlS7", "space_group": "P6_3", "property": "magnetic moments under pressure", "method": {"name": "r²SCAN, from cells of slightly less and more volume with the shape and atoms relaxed, at 0 K", "program": "dft", "known_error": "In our tests of r²SCAN on three strongly magnetic metals, the net moment's fall with pressure was within 12% of the measured one in two of them, but three times too small in YFe₂, and in 29 crystals whose d ln m/d ln V was 1 or more, another meta-GGA found no magnetic order in half, and typically differed by a factor of two in the rest."}, "notes": ["The remaining notes are on the crystal's structure and ground state.", "r²SCAN leaves the 4f electron of trivalent Ce at the Fermi level, which can make an insulator a metal. A partly filled 4f shell has several states in r²SCAN, and a calculation can end in one that is up to 0.1 eV per atom above the lowest.", "Without a U, r²SCAN can turn an insulating sulfide or selenide with moments into a metal, as r²SCAN did GaV₄S₈ in our tests, though most such metals had no gap in HSE06 either.", "r²SCAN can give a metal moments that are too large, or that the real one lacks, and can choose the wrong order."], "caution": "Some of these results are doubtful; see the notes after them.", "values": {"log_moment_slope_with_log_volume": null, "hydrostatic_bulk_modulus_GPa": 54.1}, "structure": {"cell": {"a": 9.958, "c": 6.104}, "sites": [["Ce", "6c", 0.1437, 0.3712, 0], ["Co", "2a", 0, 0, 0.3126], ["Al", "2b", "1/3", "2/3", 0.4259], ["S", "2b", "1/3", "2/3", 0.7898], ["S", "6c", 0.0928, 0.2307, 0.5744], ["S", "6c", 0.0967, 0.5756, 0.2786]], "relaxed_in": "r²SCAN", "starting_structure": "a calculated one from the Open Quantum Materials Database"}, "ground_state": {"method": "r²SCAN", "program": "dft", "energy_above_hull_meV_per_atom": 0, "magnetic_order": "ferromagnetic", "kind_of_order_is_decided_in_this_method": false}, "notes_on_the_results": {"notes": ["With 2% less and more volume (steps of 0.02 in ln V), and the shape and atoms relaxed, in the same magnetic order, the pressure changes by +1.22 and −0.94 GPa, which is a bulk modulus of 54.1 GPa. Each 1% of volume changes a by 0.25% and c by 0.49%.", "The integral of the spin density's size, which is 0.46 μB per atom, changes by −0.50% when squeezed and by +2.52% when stretched. Those make no single slope, as where the spin state changes. The squeezed side alone gives a d ln m/d ln V of 0.25 and the stretched side 1.26, and neither counts as a result.", "Its elastic constants didn't settle whether the structure is mechanically stable, and these results are for it with its symmetry kept.", "The remaining notes are on the crystal's structure and ground state.", "The magnetic order is undecided, since the lowest states are too close to rank with confidence."]}, "run_times": {"this_property": ["r²SCAN relaxation in a fixed cell, with its SCF unconverged, 7 runs (24 atoms, 200 k-points, spin-polarised): 6.7 to 8.5 min each on 16 vCPUs (AMD EPYC), summing to 52 min.", "r²SCAN relaxation in a fixed cell, 7 runs (24 atoms, 200 k-points, spin-polarised): from 18 min (3 steps) to 24 min (6 steps) on 32 vCPUs (AMD EPYC), summing to 2.5 h.", "Together these used 93 vCPU-hours."]}}